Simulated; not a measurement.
{"formula": "La2C", "space_group": "R-3m", "property": "plasma frequency and Fermi velocity", "method": {"name": "r²SCAN+rVV10", "program": "The DFT code and BoltzTraP2 26.3.1", "known_error": "In our tests on 28 metals, its plasma frequencies missed the measured ones by 13% in the median and were mostly too high, most of all in the magnets Fe and FeSn, at 1.7 and 2.6 times the measured."}, "notes": ["BoltzTraP2 interpolated the bands from 290 irreducible k-points. The sums over the Fermi surface are at 300 K, without spin–orbit coupling. The plasma frequency is Drude's, unscreened. All electrons are taken to have one mean free path λ, which isn't calculated. Correlations that make electrons heavier are left out."], "values": {"plasma_frequency_eV": 3.55, "rms_fermi_velocity_1e5_m_per_s": 4.8, "resistivity_times_mean_free_path_1e-16_ohm_m2": 19.3, "lowest_plasma_frequency_eV": 2.58, "highest_plasma_frequency_eV": 3.95, "resistivity_times_mean_free_path_along_best_axis_1e-16_ohm_m2": 15.9, "resistivity_times_mean_free_path_along_worst_axis_1e-16_ohm_m2": 33.7}, "structure": {"cell": {"a": 3.721, "c": 20.754}, "sites": [["La", "6c", 0, 0, 0.2635], ["C", "3a", 0, 0, 0]], "relaxed_in": "r²SCAN+rVV10", "starting_structure": "a calculated one, made by putting other elements into a structure from the Materials Project or the Crystallography Open Database and relaxing it with the learned potential PET-OMat"}, "ground_state": {"method": "r²SCAN+rVV10", "program": "dft", "energy_above_hull_meV_per_atom": 0, "magnetic_order": "none"}, "notes_on_the_results": {"notes": ["The plasma frequency is 3.95 eV in the ab plane and 2.58 along c, with a root mean square of 3.55. On their own k-mesh, these sums have 0.58 states per eV and atom at the Fermi level.", "The resistivity times λ is 15.9 × 10⁻¹⁶ Ω m² in the ab plane and 33.7 along c, with a harmonic mean of 19.3."]}, "run_times": {"this_property": ["r²SCAN+rVV10 single point with band energies, 3 runs (3 atoms, 578 k-points): from 10 s (bands at 132 k-points) to 17 s (bands at 320 k-points) on 4 vCPUs (AMD EPYC), summing to 40 s.", "BoltzTraP2, band interpolation and Boltzmann transport, 2 runs (3 atoms, 2 bands): 3 s (290 irreducible k-points) and 4 s (132 irreducible k-points) on 4 vCPUs (Intel Xeon).", "Together these used 3.1 vCPU-minutes."]}}